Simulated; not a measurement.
{"formula": "Sr2SnS4", "space_group": "Ama2", "property": "band gap", "method": {"name": "HSE06, without phonons or spin–orbit coupling, but for the values that name the coupling", "program": "dft", "known_error": "In our tests on 150 semiconductors to which it gave 1 to 4 eV, HSE06 missed the measured gap by 0.3 eV on average, and was up to about 1 eV too narrow in ionic ones."}, "notes": ["HSE06's band edges were sought on its k-mesh, at points where the ground state's bands lie at or near their edges, and where its own levels pointed to a narrower gap. So a place that symmetry doesn't fix is usually taken from those bands, and is only rough.", "The change that spin–orbit coupling makes to the gap is from HSE06 made self-consistent with it.", "Coordinates of k are in the reciprocal axes of the conventional cell."], "structure": {"cell": {"a": 9.985, "b": 10.314, "c": 7.267}, "sites": [["Sr", "4a", 0, 0, 0], ["Sr", "4b", 0.25, 0.1912, 0.4606], ["Sn", "4b", 0.25, 0.2773, 0.9727], ["S", "4b", 0.25, 0.0701, 0.8145], ["S", "4b", 0.25, 0.4396, 0.7381], ["S", "8c", 0.0547, 0.2741, 0.165]], "relaxed_in": "r²SCAN+rVV10", "starting_structure": "a measured one from the Crystallography Open Database"}, "values": {"band_gap_eV": 3.61, "gap_type": "indirect, but nearly direct", "valence_top_at": "near k = (0.25, 0, 0)", "conduction_bottom_at": "Γ", "least_direct_gap_eV": 3.62, "least_direct_gap_at": "Γ", "band_gap_with_spin_orbit_eV": 3.58, "gap_type_with_spin_orbit": "direct, or nearly so", "least_direct_gap_with_spin_orbit_eV": 3.58}, "ground_state": {"method": "r²SCAN+rVV10", "program": "dft", "energy_above_hull_meV_per_atom": 20, "band_gap_eV": 3.03, "band_gap_with_spin_orbit_eV": 3.01, "magnetic_order": "none"}, "notes_on_the_results": {"notes": ["At their nearest, the two edges' k-points lie 0.16 Å⁻¹ apart."]}, "run_times": {"this_property": ["HSE06 single point with band energies, 2 runs (14 atoms): 36 s (16 k-points, bands at 1 k-point) and 40 s (18 k-points, bands at 2 k-points) on 16 vCPUs (AMD EPYC).", "HSE06+SOC single point with band energies (14 atoms, 16 k-points, bands at 1 k-point): 7.4 min on 16 vCPUs (AMD EPYC).", "Together these used 2.3 vCPU-hours."]}}